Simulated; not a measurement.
{"formula": "TiMoAs2", "space_group": "P-3m1", "property": "Bader charges", "method": {"name": "r²SCAN, with Bader's analysis of the density", "program": "our DFT code", "known_error": "In our tests on over 100 crystals, our DFT code's and VASP's mean charges of an element differed by 0.01 e in the median, and by about 0.3 e at most, in perchlorates, where our DFT code's match a calculation with all the electrons."}, "notes": ["A Bader charge is not an oxidation state: in a salt it's usually smaller, and in an alloy it also counts how the atoms share the space.", "Our own script averages the atoms' charges, and gives any maximum of the density on a bond between two like atoms of a non-metal or metalloid to those atoms.", "Electrons between the atoms, as in an electride, count as an atom's unless the density has a maximum there."], "caution": "The crystal's structure or ground state is in some doubt; see the notes after the results.", "structure": {"cell": {"a": 3.356, "c": 6.753}, "sites": [["Ti", "1a", 0, 0, 0], ["Mo", "1b", 0, 0, 0.5], ["As", "2d", "1/3", "2/3", 0.2508]], "relaxed_in": "r²SCAN", "starting_structure": "a calculated one from the Alexandria database"}, "values": {"mean_charges_e": {"Ti": 1.36, "Mo": 0.79, "As": -1.07}, "mean_basin_volumes_Å3": {"Ti": 10.4, "Mo": 14.8, "As": 20.3}}, "ground_state": {"method": "r²SCAN", "program": "our DFT code", "energy_above_hull_meV_per_atom": 81, "magnetic_order": "none"}, "notes_on_the_results": {"notes": ["The remaining notes are on the crystal's structure and ground state.", "Another structure of this formula, one from the Materials Project in space group Pmc2_1, lies 56 meV per atom below the crystal."]}, "run_times": {"this_property": ["Our DFT code, r²SCAN single point with Bader charges (4 atoms, 4,000 k-points): 62 s on 4 vCPUs (Intel Xeon)."]}}